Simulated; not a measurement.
{"formula": "PbSn3Te4", "space_group": "Pm-3m", "property": "Seebeck coefficient against doping and temperature", "of": {"carriers": "holes"}, "method": {"name": "Boltzmann equation at a constant relaxation time, on r²SCAN's bands with spin–orbit coupling and without rVV10", "program": "The DFT code and BoltzTraP2 26.3.1", "known_error": "In our tests on six undoped semimetals at 300 K, it had the wrong sign in four, and missed the measured coefficients by 9 to 177 μV/K. In later tests with the DFT code on ScAs and WSi₂, whose bands overlap by over 1 eV, it had the right signs, and missed their small coefficients by up to 7 μV/K. Our only test on a doped crystal whose bands overlap by over 0.1 eV in r²SCAN was Cu₃SbSe₄, which is really a semiconductor, and there it missed measured coefficients by up to 340 μV/K."}, "notes": ["Each mass is that of one parabolic band with as many holes and the same conductivity or Seebeck coefficient. Those are of the holes alone, and count the undoped crystal's own among them.", "While one sign of carrier conducts, the coefficient depends on how the relaxation time changes with energy, and not on its length. The second set of values has scattering in proportion to the density of states, which in doped crystals missed measurements by more, nearly always falling short, and sometimes had the wrong sign. Among undoped semimetals it had the measured sign in CoSi, NbP, NbAs, TaAs and ScAs, but on r²SCAN's bands not in Fe₂VAl.", "Doping only moves the Fermi level in the static crystal's bands, which is crude at 10²¹ per cm³. Phonon drag and polarons are left out, and whether the crystal can be so doped or so heated isn't calculated.", "The remaining notes are on the crystal's structure and ground state.", "Without spin–orbit coupling, the gap in r²SCAN+rVV10 of a compound of Pb, Bi or Po can be far wider than the real one, as it is in PbTe and Bi₂Te₃."], "caution": "Some of these results are doubtful; see the notes after them.", "structure": {"cell": {"a": 6.375}, "sites": [["Pb", "1a", 0, 0, 0], ["Sn", "3c", 0, 0.5, 0.5], ["Te", "1b", 0.5, 0.5, 0.5], ["Te", "3d", 0.5, 0, 0]], "relaxed_in": "r²SCAN+rVV10", "starting_structure": "an ordered model of a disordered alloy, made by putting other elements into a structure from the Materials Project or the Crystallography Open Database and relaxing it with the learned potential PET-OMat"}, "values": {"net_doping_per_cm3": [1e+18, 1e+19, 1e+20, 1e+21], "seebeck_coefficient_microvolt_per_K": {"300 K": [5, 49, 81, 36], "600 K": [62, 94, 162, 68], "900 K": [99, 120, 195, 92]}, "seebeck_coefficient_with_scattering_by_density_of_states_microvolt_per_K": {"300 K": [40, -8, -2, 22], "600 K": [24, 14, -11, 28], "900 K": [25, 22, 2, 25]}, "conductivity_over_relaxation_time_1e18_per_ohm_m_s": {"300 K": [3.5, 4.0, 18, 160], "600 K": [5.4, 5.9, 18, 150], "900 K": [9.2, 9.7, 19, 130]}, "undoped_seebeck_coefficient_microvolt_per_K": {"300 K": 0, "600 K": 58, "900 K": 97}, "undoped_seebeck_coefficient_with_scattering_by_density_of_states_microvolt_per_K": {"300 K": 44, "600 K": 26, "900 K": 26}, "undoped_conductivity_over_relaxation_time_1e18_per_ohm_m_s": {"300 K": 3.5, "600 K": 5.4, "900 K": 9.2}, "undoped_carriers_of_each_sign_per_cm3": {"300 K": 5.9e+18, "600 K": 1.4e+19, "900 K": 3.1e+19}, "fermi_level_below_the_valence_band_top_eV": {"300 K": [0.14, 0.18, 0.34, 0.56], "600 K": [0.15, 0.17, 0.3, 0.55], "900 K": [0.14, 0.15, 0.26, 0.53]}, "conductivity_mass_in_electron_masses": {"300 K": [0.068, 0.084, 0.16, 0.18], "600 K": [0.11, 0.11, 0.16, 0.19], "900 K": [0.14, 0.15, 0.17, 0.21]}, "seebeck_mass_in_electron_masses": {"300 K": [0.095, 0.13, 0.61, 1.2], "600 K": [0.24, 0.28, 0.76, 1.2], "900 K": [0.56, 0.59, 0.86, 1.1]}, "highest_power_factor_over_relaxation_time_1e10_W_per_m_K2_s": {"300 K": 47, "600 K": 100, "900 K": 140}, "doping_at_that_power_factor_per_cm3": {"300 K": 4e+20, "600 K": 4e+20, "900 K": 5e+20}, "seebeck_coefficient_at_that_power_factor_microvolt_per_K": {"300 K": 82, "600 K": 118, "900 K": 140}, "overlap_of_these_bands_eV": 0.14}, "ground_state": {"method": "r²SCAN+rVV10", "program": "dft", "energy_above_hull_meV_per_atom": 5, "magnetic_order": "none"}, "notes_on_the_results": {"notes": ["The undoped crystal's own electrons and holes change the coefficient by 10 μV/K or more up to 10¹⁹ per cm³ at 300 K, up to 10¹⁹ at 600 K and up to 10²⁰ at 900 K, and the second set's often at heavier doping and lower temperature too. Those values hang on the overlap, and on giving electrons and holes the same relaxation time. r²SCAN can close a real gap. HSE06 gives these bands no gap.", "The bands have an overlap of 0.14 eV, against a gap of 0.11 eV without spin–orbit coupling. A narrow gap or an overlap can change much with the method, and these results with it.", "Within 0.3 eV of their top, the valence bands have maxima at R (one valley, shared by 2 bands) and at a point near k = (0.45, 0.45, 0.45) (8 valleys, 0.18 eV lower). Here k is in the reciprocal axes of the conventional cell. Valleys with a barrier of under 15 meV between them count as one. Where two bands cross, the interpolation can make the crossing look like a valley.", "The sums count the calculated bands' states within 1.2 eV of the band edges, with BoltzTraP2's limit on the Fermi function's argument (fd._FD_XMAX) set to 60. For the second set, our script finds the mean squared velocity at each energy in bins of 0.005 meV, on up to eight randomly shifted k-meshes.", "BoltzTraP2 interpolated the bands from 141 k-points that symmetry leaves distinct, and misses further points near the edges by about 4 meV. As a check, the sums were repeated with those further points in the interpolation, and on a coarser mesh of the interpolated bands, each time with other random shifts. That changes the given tables of Seebeck coefficients and conductivities by 4% or less, with a coefficient's size taken as at least 86 μV/K and at most 500.", "The undoped values hang on the overlap, and the coefficient above all on the assumption that electrons and holes have the same relaxation time.", "The highest power factor is sought among the dopings of 10¹⁷ to 10²¹ per cm³ that give the coefficient the carriers' own sign, and leave the Fermi level within 0.5 eV of the overlap. At 300 K its coefficient is under 100 μV/K in size, so the carriers' own conduction of heat would leave a poor thermoelectric."]}, "run_times": {"this_property": ["r²SCAN single point, 2 runs (8 atoms): 4 s (32 k-points) and 5 s (128 k-points) on 4 vCPUs (AMD EPYC).", "r²SCAN single point with band energies, 4 runs (8 atoms, 5×5×5 k-mesh): from 5 s (bands at 9 k-points) to 9 s (bands at 36 k-points) on 4 vCPUs (AMD EPYC), summing to 26 s.", "r²SCAN+SOC single point with band energies, 4 runs (8 atoms, 5×5×5 k-mesh): from 6 s (bands at 14 k-points) to 17 s (bands at 59 k-points) on 16 vCPUs (AMD EPYC), summing to 52 s.", "BoltzTraP2, band interpolation and Boltzmann transport, 3 runs (8 atoms, 12 bands): from 15 s (165 irreducible k-points) to 32 s (141 irreducible k-points) on 4 vCPUs (AMD EPYC), summing to 62 s.", "BoltzTraP2, band interpolation and search for valleys (8 atoms, 12 bands, 141 irreducible k-points): 5 s on 4 vCPUs (AMD EPYC).", "Together these used 21 vCPU-minutes."]}}